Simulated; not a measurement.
{"formula": "Pd5Cu4Au4", "space_group": "I4/m", "property": "Bader charges", "method": {"name": "r²SCAN, with Bader's analysis of the density", "program": "our DFT code", "known_error": "In our tests on over 100 crystals, our DFT code's and VASP's mean charges of an element differed by 0.01 e in the median, and by about 0.3 e at most, in perchlorates, where our DFT code's match a calculation with all the electrons."}, "notes": ["Sites are numbered by element in the order of the structure's list, and are given only where an element's atoms differ by 0.05 e or more.", "A Bader charge is not an oxidation state: in a salt it's usually smaller, and in an alloy it also counts how the atoms share the space.", "Our own script averages the atoms' charges, and gives any maximum of the density on a bond between two like atoms of a non-metal or metalloid to those atoms.", "Electrons between the atoms, as in an electride, count as an atom's unless the density has a maximum there.", "The values leave out spin–orbit coupling."], "structure": {"cell": {"a": 9.779, "c": 4.005}, "sites": [["Pd", "2a", 0, 0, 0], ["Pd", "8h", 0.3122, 0.4403, 0], ["Cu", "8h", 0.1401, 0.2275, 0], ["Au", "8h", 0.0938, 0.6203, 0]], "relaxed_in": "r²SCAN", "starting_structure": "a calculated one from the Alexandria database"}, "values": {"mean_charges_e": {"Pd": -0.12, "Cu": 0.35, "Au": -0.21}, "charges_of_unlike_sites_e": {"Pd1": -0.17, "Pd2": -0.1}, "mean_basin_volumes_Å3": {"Pd": 15.4, "Cu": 11.0, "Au": 17.7}}, "ground_state": {"method": "r²SCAN", "program": "our DFT code", "energy_above_hull_meV_per_atom": 38, "magnetic_order": "none"}, "run_times": {"this_property": ["Our DFT code, r²SCAN single point with Bader charges (13 atoms, 648 k-points): 25 s on 16 vCPUs (Intel Xeon)."]}}